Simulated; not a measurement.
{"material": "amorphous SiO₂/largely crystalline HfO₂ with an oxide layer of 75% Po and 25% Ra", "family": "dipole layers between amorphous silica and largely crystalline hafnia", "design": {"dopant": "Ra", "codopant": "Po", "share": 75}, "added_cations_1e14_per_cm2": {"Po": 5.44, "Ra": 1.81}, "method": "Learned potentials made this structure. NEP89 quenched the two films, and PET-MAD relaxed them, and then, with every mass set to 25 u, melted the middle of the stack at 5000 K, held it at 3200 K for 4.5 ps, cooled it to 1400 K in 9 ps and then to 100 K, and relaxed it. r²SCAN at 500 eV (PAW, Γ point, dipole correction) then relaxed it for up to 12 steps, towards 0.12 eV/Å. Atoms tagged 0 stayed where the potentials put them, and those tagged 2 moved as one body. The undoped stacks' and crystalline oxides' values were calculated beforehand in the DFT code, with the same PAW files. A threshold shift is the vacuum step of a blank, which is the same stack with a layer of HfO₂, less this stack's.", "check_against_measurements": "This method missed its check: for six elements, differences between mean shifts were 0.32 V off, where 0.25 was allowed and predicting no change gives 0.44. That supports a large change's direction, and not its size. The other quantities are unchecked. No measured shift was compared for Po. No measured shift was compared for Ra.", "limits": "There is no silicon channel, gate metal or fixed charge, and the layer was put at the interface by hand. The potentials have no explicit long-range electrostatics. PET-MAD's energies favour large dipoles more than r²SCAN's do, so it probably exaggerates differences between layers. The slab's free faces can set its gap. The melt's height is fixed by an assumed volume for each oxide, which the added thickness mostly repeats.", "note": "This is one small glass. Its step scatters from glass to glass by 0.6 to 1.2 V, depending on the layer, so only the mean of many is a prediction. A state's shares are as the DFT code divides it among the atoms, and another division would give other shares.", "zero_of_the_shifts": "The blank only adds HfO₂ to HfO₂, which should shift nothing, yet its vacuum step lies 0.26 ± 0.05 V from that of the stack with no layer, for an unknown cause. So the zero of these shifts is unsure by about that much, and those from the blank were mostly more negative than the measured ones.", "threshold_shift_of_all_cells_V": {"mean": -1.266, "standard_error": 0.074, "cells": 126, "mean_from_the_stack_with_no_layer": -0.997}, "r2SCAN": {"vacuum_step_hafnia_less_silica_eV": 0.78, "slab_gap_eV": 2.382, "highest_filled_state_shares": {"O": 0.95, "Si": 0.0, "Hf": 0.04, "Ra": 0.0, "Po": 0.0}, "lowest_empty_state_shares": {"O": 0.51, "Si": 0.02, "Hf": 0.02, "Ra": 0.0, "Po": 0.44}, "threshold_shift_V": -2.61, "largest_force_left_eV_per_angstrom": 0.093, "dopants": {"Po": {"effective_coordination_number": 3.35, "oxygen_bond_angstrom": 2.056, "share_of_its_oxygens_on_Si": 0.32, "share_of_its_oxygens_on_Hf": 0.63}, "Ra": {"effective_coordination_number": 7.58, "oxygen_bond_angstrom": 2.894, "share_of_its_oxygens_on_Si": 0.17, "share_of_its_oxygens_on_Hf": 0.89}}, "Si_O_Si_bridges": 44, "oxygens_on_one_Si": 8, "O_O_bonds": 0}, "structure_from_the_learned_potentials": {"cell_angstrom": [10.5, 10.5, 30.0], "elements": "O O Si O O Si O O O O Si Si O Si O O Si Si Si O Si O O O Si Si O O O O Si Si O O O O Si O O O O O Si O Si Si O Si O O O O Si O O O O O O O O Si O Si Si Si O O Si O O O O O Hf O O O O O O Hf Hf Hf Hf O Hf Hf O O O O O O O Hf O Hf O O O O O O Hf O Hf Hf O O Hf O Hf O O O O O Hf Hf Hf O O Hf O O O Hf O O O Hf Hf O O Hf O O O O Hf Hf O O Ra O O O O Ra O Po O O O O O Po Po O O Po Po O Po O", "tags": "1001110011011110011100101001010001101000000101000011000101100111111101012112212121111221111122222121122112221122212211111111222211122122121122221111111111111111111111", "positions_angstrom": [[8.156, 3.66, 12.28], [4.109, 6.675, 7.492], [1.584, 4.051, 8.015], [0.754, 10.459, 12.826], [6.997, 5.85, 11.283], [1.201, 4.157, 11.082], [2.352, 7.379, 5.739], [8.678, 5.124, 7.632], [0.614, 5.558, 11.599], [8.648, 3.482, 9.697], [1.629, 8.667, 6.459], [7.642, 5.165, 12.602], [4.599, 2.627, 12.868], [1.591, 9.066, 9.606], [6.517, 10.324, 12.393], [1.655, 8.47, 8.086], [7.398, 9.168, 8.548], [0.99, 4.915, 15.628], [7.845, 10.359, 11.476], [5.806, 9.539, 17.437], [3.836, 0.393, 6.317], [2.869, 3.189, 7.547], [2.546, 8.196, 10.592], [0.127, 3.354, 7.851], [0.042, 6.281, 12.921], [7.943, 5.652, 6.268], [7.91, 9.407, 5.448], [0.192, 9.111, 10.438], [6.96, 10.434, 7.628], [2.542, 3.708, 11.823], [5.672, 6.67, 7.912], [6.789, 10.482, 6.007], [5.194, 10.15, 5.767], [2.111, 0.107, 9.592], [4.538, 9.75, 10.116], [5.534, 3.272, 6.673], [0.009, 9.253, 12.059], [0.074, 8.82, 5.971], [6.182, 8.06, 8.608], [6.534, 6.389, 6.58], [7.602, 4.289, 5.396], [2.514, 9.981, 6.065], [3.943, 3.288, 6.318], [3.934, 1.863, 10.35], [9.007, 8.393, 6.174], [4.111, 8.4, 10.96], [3.984, 0.674, 7.922], [2.973, 6.073, 6.486], [8.116, 2.613, 7.299], [3.692, 1.853, 5.563], [0.067, 2.998, 11.361], [1.671, 4.36, 9.579], [9.042, 3.619, 8.147], [3.614, 4.779, 5.664], [7.008, 1.477, 5.363], [4.751, 6.951, 10.601], [8.846, 6.849, 5.621], [0.36, 7.858, 12.82], [8.945, 6.031, 13.011], [8.65, 8.45, 7.772], [5.913, 5.393, 8.88], [3.682, 0.504, 9.491], [8.511, 1.318, 11.275], [8.948, 2.854, 11.135], [3.979, 3.054, 11.446], [5.632, 5.611, 10.449], [0.81, 5.707, 14.206], [4.902, 4.285, 10.962], [7.038, 2.917, 6.133], [7.674, 9.678, 10.031], [1.665, 5.462, 7.237], [7.709, 9.997, 15.234], [0.465, 5.968, 24.631], [0.065, 0.861, 15.786], [0.354, 7.235, 18.289], [8.105, 7.709, 22.622], [5.385, 0.714, 22.817], [9.067, 5.942, 20.991], [8.15, 2.458, 24.576], [9.894, 0.954, 18.833], [0.46, 2.468, 24.636], [5.262, 9.464, 19.459], [2.728, 7.713, 20.503], [8.46, 4.078, 20.35], [4.624, 8.11, 16.621], [0.458, 9.471, 24.637], [6.858, 4.209, 24.204], [8.221, 7.774, 20.466], [1.488, 8.819, 19.192], [9.374, 9.382, 20.976], [8.401, 7.355, 15.464], [6.317, 7.586, 19.948], [8.105, 4.207, 22.618], [8.15, 9.454, 24.582], [5.385, 4.214, 22.814], [1.607, 7.719, 24.208], [0.135, 0.716, 22.82], [8.666, 0.736, 20.402], [2.855, 7.725, 22.621], [6.604, 4.695, 19.598], [3.397, 1.213, 16.055], [8.105, 0.706, 22.624], [5.385, 7.717, 22.816], [2.138, 2.2, 13.952], [6.555, 0.802, 16.447], [0.133, 7.719, 22.821], [4.27, 2.464, 23.103], [6.856, 7.709, 24.207], [4.067, 9.237, 21.027], [4.252, 2.504, 20.933], [1.605, 0.719, 24.211], [8.155, 5.953, 24.577], [9.521, 2.463, 23.105], [1.686, 2.679, 17.718], [5.709, 2.462, 24.631], [2.901, 9.47, 24.581], [5.611, 6.484, 17.305], [9.641, 2.544, 21.036], [5.133, 6.065, 19.192], [10.015, 2.294, 17.405], [3.541, 3.063, 16.967], [0.563, 5.885, 16.835], [8.104, 1.985, 16.776], [5.497, 2.884, 19.543], [2.856, 4.217, 22.618], [2.906, 5.969, 24.572], [2.903, 2.472, 24.58], [9.523, 5.963, 23.105], [3.684, 0.166, 18.79], [2.743, 8.758, 16.58], [3.977, 6.118, 20.884], [9.519, 9.466, 23.108], [6.854, 0.709, 24.208], [7.077, 10.131, 19.883], [5.712, 5.962, 24.628], [4.273, 5.966, 23.099], [10.496, 3.609, 15.595], [0.135, 4.214, 22.82], [4.001, 7.812, 18.776], [9.4, 3.873, 18.587], [1.61, 4.216, 24.206], [4.268, 9.466, 23.106], [5.708, 9.462, 24.634], [2.856, 0.723, 22.624], [1.781, 3.605, 20.306], [5.357, 2.063, 17.721], [5.045, 4.048, 15.807], [4.113, 4.241, 18.617], [8.9, 9.427, 12.3], [7.704, 5.075, 16.48], [5.068, 9.502, 15.018], [0.235, 1.765, 13.986], [5.766, 1.567, 14.855], [6.565, 5.16, 13.796], [4.748, 6.98, 14.825], [8.976, 7.222, 18.727], [2.588, 4.544, 15.707], [6.223, 8.608, 13.653], [3.979, 0.951, 14.102], [1.382, 6.35, 19.793], [10.451, 8.899, 17.108], [2.003, 10.277, 17.738], [4.414, 5.034, 14.228], [7.301, 2.307, 20.162], [9.517, 8.972, 15.306], [4.419, 8.626, 12.525]]}, "structure_after_r2SCAN": {"cell_angstrom": [10.5, 10.5, 30.0], "elements": "O O Si O O Si O O O O Si Si O Si O O Si Si Si O Si O O O Si Si O O O O Si Si O O O O Si O O O O O Si O Si Si O Si O O O O Si O O O O O O O O Si O Si Si Si O O Si O O O O O Hf O O O O O O Hf Hf Hf Hf O Hf Hf O O O O O O O Hf O Hf O O O O O O Hf O Hf Hf O O Hf O Hf O O O O O Hf Hf Hf O O Hf O O O Hf O O O Hf Hf O O Hf O O O O Hf Hf O O Ra O O O O Ra O Po O O O O O Po Po O O Po Po O Po O", "tags": "1001110011011110011100101001010001101000000101000011000101100111111101012112212121111221111122222121122112221122212211111111222211122122121122221111111111111111111111", "positions_angstrom": [[8.302, 3.489, 12.297], [4.109, 6.675, 7.492], [1.584, 4.051, 8.015], [0.784, 10.281, 12.921], [7.15, 5.65, 11.275], [1.294, 4.013, 11.085], [2.352, 7.379, 5.739], [8.678, 5.124, 7.632], [0.707, 5.381, 11.67], [8.688, 3.383, 9.698], [1.629, 8.667, 6.459], [7.761, 4.984, 12.627], [4.711, 2.512, 12.896], [1.7, 8.985, 9.641], [6.651, 10.203, 12.474], [1.655, 8.47, 8.086], [7.398, 9.168, 8.548], [1.083, 4.702, 15.704], [7.942, 10.224, 11.513], [5.951, 9.286, 17.529], [3.836, 0.393, 6.317], [2.869, 3.189, 7.547], [2.718, 8.09, 10.539], [0.127, 3.354, 7.851], [0.145, 6.095, 12.998], [7.943, 5.652, 6.268], [7.91, 9.407, 5.448], [0.327, 8.963, 10.501], [6.96, 10.434, 7.628], [2.632, 3.554, 11.811], [5.672, 6.67, 7.912], [6.789, 10.482, 6.007], [5.194, 10.15, 5.767], [2.212, 0.031, 9.666], [4.649, 9.72, 10.14], [5.534, 3.272, 6.673], [0.093, 9.077, 12.121], [0.074, 8.82, 5.971], [6.182, 8.06, 8.608], [6.534, 6.389, 6.58], [7.602, 4.289, 5.396], [2.514, 9.981, 6.065], [3.943, 3.288, 6.318], [4.075, 1.818, 10.333], [9.007, 8.393, 6.174], [4.25, 8.368, 11.018], [3.984, 0.674, 7.922], [2.973, 6.073, 6.486], [8.116, 2.613, 7.299], [3.692, 1.853, 5.563], [0.176, 2.834, 11.284], [1.714, 4.325, 9.58], [9.042, 3.619, 8.147], [3.614, 4.779, 5.664], [7.008, 1.477, 5.363], [4.973, 6.939, 10.726], [8.846, 6.849, 5.621], [0.449, 7.675, 12.874], [9.048, 5.858, 13.06], [8.65, 8.45, 7.772], [5.913, 5.393, 8.88], [3.774, 0.454, 9.512], [8.643, 1.166, 11.276], [9.059, 2.706, 11.114], [4.102, 2.963, 11.485], [5.742, 5.546, 10.483], [0.913, 5.504, 14.273], [4.97, 4.243, 11.002], [7.038, 2.917, 6.133], [7.703, 9.624, 10.035], [1.665, 5.462, 7.237], [7.801, 9.801, 15.232], [0.589, 5.644, 24.779], [0.247, 0.626, 15.868], [0.478, 7.006, 18.389], [8.229, 7.385, 22.77], [5.509, 0.39, 22.965], [9.198, 5.623, 21.134], [8.273, 2.133, 24.725], [10.012, 0.658, 18.951], [0.584, 2.144, 24.784], [5.403, 9.173, 19.597], [2.86, 7.42, 20.654], [8.574, 3.76, 20.515], [4.758, 7.868, 16.753], [0.582, 9.147, 24.786], [6.981, 3.884, 24.352], [8.361, 7.428, 20.632], [1.605, 8.579, 19.309], [9.463, 9.061, 21.096], [8.393, 7.19, 15.445], [6.462, 7.318, 20.056], [8.229, 3.882, 22.767], [8.273, 9.13, 24.731], [5.508, 3.89, 22.962], [1.731, 7.395, 24.356], [0.258, 0.392, 22.968], [8.783, 0.438, 20.56], [2.979, 7.401, 22.77], [6.737, 4.422, 19.712], [3.537, 1.075, 16.071], [8.229, 0.382, 22.772], [5.508, 7.393, 22.964], [2.237, 2.01, 13.955], [6.641, 0.605, 16.557], [0.256, 7.394, 22.97], [4.393, 2.14, 23.251], [6.98, 7.385, 24.355], [4.201, 8.935, 21.146], [4.408, 2.202, 21.053], [1.729, 0.394, 24.36], [8.278, 5.629, 24.725], [9.644, 2.139, 23.254], [1.801, 2.397, 17.808], [5.832, 2.138, 24.779], [3.024, 9.146, 24.73], [5.726, 6.231, 17.407], [9.756, 2.23, 21.172], [5.265, 5.787, 19.304], [10.15, 2.023, 17.581], [3.634, 2.874, 17.089], [0.608, 5.686, 16.883], [8.246, 1.686, 16.871], [5.619, 2.605, 19.669], [2.98, 3.893, 22.766], [3.03, 5.645, 24.72], [3.027, 2.148, 24.728], [9.646, 5.639, 23.253], [3.836, -0.12, 18.877], [2.858, 8.505, 16.7], [4.095, 5.836, 20.986], [9.642, 9.142, 23.257], [6.978, 0.385, 24.357], [7.166, 9.933, 19.97], [5.836, 5.638, 24.776], [4.396, 5.641, 23.248], [10.588, 3.393, 15.658], [0.258, 3.889, 22.968], [4.122, 7.535, 18.882], [9.531, 3.578, 18.728], [1.734, 3.892, 24.354], [4.392, 9.142, 23.255], [5.831, 9.138, 24.783], [2.979, 0.399, 22.773], [1.905, 3.412, 20.468], [5.464, 1.809, 17.81], [5.187, 3.855, 15.926], [4.226, 3.976, 18.736], [8.97, 9.216, 12.275], [7.925, 4.897, 16.694], [5.165, 9.353, 15.113], [0.355, 1.591, 14.136], [5.942, 1.392, 14.901], [6.684, 4.968, 13.818], [4.903, 6.805, 14.904], [9.119, 6.912, 18.863], [2.672, 4.328, 15.816], [6.338, 8.524, 13.76], [4.151, 0.819, 14.175], [1.493, 6.114, 19.87], [10.469, 8.646, 17.182], [2.147, 9.997, 17.905], [4.625, 4.86, 14.366], [7.415, 2.029, 20.31], [9.584, 8.743, 15.393], [4.514, 8.624, 12.584]]}, "run_times": ["melt and quench of 2 cells with the learned potential PET-MAD, 64 runs (166 atoms): 2,063 to 6,003 s each on 4 vCPUs (AMD EPYC, Intel Xeon).", "r²SCAN relaxation, 128 runs (166 atoms): 557 to 3,109 s each on 16 vCPUs (AMD EPYC, Intel Xeon).", "HSE06 single point, 4 runs (166 atoms): 847 to 1,569 s each on 16 vCPUs (AMD EPYC, Intel Xeon)."]}